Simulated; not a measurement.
{"formula": "Y2W4Zn3C3", "space_group": "C2/c", "property": "orbital make-up of the electronic states", "method": {"name": "r²SCAN, with Löwdin's projections of the states", "program": "our DFT code", "known_error": "In our tests on 61 crystals, our DFT code and VASP agreed within 0.05 eV on a centre and 1 point on a share nine times in ten, but another choice of orbitals often changes a share by 10 to 60% of itself, and typically moves a centre by 0.1 eV, or by 0.3 for an early metal's d and 0.7 for a metal's p."}, "notes": ["Our DFT code projects the states on free atoms' orbitals, made orthogonal by Löwdin's method, and our own script averages over energy, so counts and shares are approximate.", "A shell's centre is the mean energy of the middle 80% of its filled states, over all its element's atoms, and its marks are the means around their 10% and 90% points. Its count includes its share of the bonds, so a formally empty shell has one too.", "In our tests against measurement (in arXiv:1505.05245 and arXiv:2007.11150), r²SCAN put the d states of Zn and Cd 1.6 to 3.2 eV too high.", "Energies are from the Fermi level, and states are counted down to −17 eV. A shell may have gaps between its marks, so its centre is a mean and needn't be a level. Weight in a distant band can pull a mark far out, and the centre too.", "Densities of states are of both spins, and are converged to about 5%, except beside narrow peaks and in dips. Those at the Fermi level are averaged over about 0.1 eV, so beside a steep edge they take in its tail.", "The rest of the states lies in shells that aren't named, such as most elements' outer s, or in no orbital, as between the atoms. Most metals' empty p shells aren't projected on, so their neighbours' counts and shares take in part of that weight.", "The d shell of Y is wide enough to take in part of the neighbours' states, so its weight in the filled states and at the Fermi level can be too high.", "These states are calculated without spin–orbit coupling, which would split W 5d."], "structure": {"cell": {"a": 9.479, "b": 5.466, "c": 13.966, "beta": 103.96}, "sites": [["Y", "8f", 0.0377, 0.0802, 0.8802], ["W", "8f", 0.1111, 0.4009, 0.0784], ["W", "8f", 0.2302, 0.4242, 0.4217], ["Zn", "4e", 0, 0.4239, 0.25], ["Zn", "8f", 0.2481, 0.1589, 0.2527], ["C", "4c", 0.25, 0.25, 0], ["C", "8f", 0.0866, 0.2602, 0.5]], "relaxed_in": "r²SCAN", "starting_structure": "a calculated one from the Open Quantum Materials Database"}, "values": {"filled_shells": {"Y 4d": {"electrons_per_atom": 2.4, "centre_eV": -2.96, "lower_mark_eV": null, "upper_mark_eV": -0.5}, "W 5d": {"electrons_per_atom": 5.0, "centre_eV": -3.46, "lower_mark_eV": -8.0, "upper_mark_eV": -0.7}, "Zn 3d": {"electrons_per_atom": 9.9, "centre_eV": -7.35, "lower_mark_eV": -7.7, "upper_mark_eV": -7.0}, "C 2p": {"electrons_per_atom": 3.2, "centre_eV": -5.12, "lower_mark_eV": -6.9, "upper_mark_eV": -2.8}}, "states_at_the_fermi_level_per_eV_per_atom": 0.46, "mean_states_per_eV_per_atom_in_ranges_from_the_fermi_level": {"−1.5 to 0 eV": 0.45, "−0.3 to 0 eV": 0.39, "0 to 0.3 eV": 0.54, "0 to 1.5 eV": 0.47}, "shares_at_the_fermi_level_percent": {"W 5d": 57, "Y 4d": 23, "C 2p": 6, "Zn 3d": 1, "the rest": 13}, "states_at_the_fermi_level_per_eV_per_atom_of_its_element": {"Y 4d": 0.64, "W 5d": 0.79, "Zn 3d": 0.018, "C 2p": 0.1}}, "ground_state": {"method": "r²SCAN", "program": "our DFT code", "energy_above_hull_meV_per_atom": 58, "magnetic_order": "none"}, "notes_on_the_results": {"notes": ["Part of Y 4d lies far down, among the s bands, which pull its lower mark down to −8.4 eV, so that isn't given as a value.", "Within 1.5 eV of the Fermi level the density of states, per eV and atom and averaged over about 0.1 eV, is highest (0.58) at −1.45 eV. Within 1.5 eV of the Fermi level it is lowest (0.30) at the upper end of that range."]}, "run_times": {"this_property": ["Our DFT code, r²SCAN single point with density of states (24 atoms, 8×8×8 k-mesh, 14×14×14 k-mesh for the density of states): 6.9 min on 16 vCPUs (Intel Xeon)."]}}